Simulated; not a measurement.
{"film": "RuAl", "face": "RuAl(100)", "precursor": "Ru(dmbd)(CO)3", "co_reactants": ["Al(CH3)3", "H2"], "abbreviations": {"dmbd": "2,3-dimethylbutadiene, C6H10"}, "about": "A calculated cycle of thermal atomic layer deposition (ALD), in growth on one face of the film itself, so it says nothing of nucleation on another material. Its values are calculated, and use a measurement only where they say so. The precursor and the process may never have been tried, and volatility wasn't calculated. * marks an adsorbed species, (g) a gas and (s) a solid. Formulas show which atoms are joined, and no multiple bonds.", "caveat": "In rev-vdW-DF2's tests of this slab with Cl, CO and an adatom, a finer k-mesh than the energies' moved an energy of adsorption by up to 0.02 eV (0.9%), a wider cell (where the site was the same) by 0.02 eV (0.9%), and more held layers by 0.02 eV (1.2%), where the percentages are of those energies' mean size.", "series": ["Thermal ALD on RuAl(100) with Al(CH3)3 and then H2, in which the metal's precursor changes", "Thermal ALD on RuAl(100) from Ru(dmbd)(CO)3, in which the co-reactant changes", "Thermal ALD from Ru(dmbd)(CO)3 and Al(CH3)3 and then H2, in which the film or its face changes"], "conditions": "Ru(dmbd)(CO)3 at 10 Pa for 2 s, then Al(CH3)3 at 100 Pa for 10 s, then H2 at 100 Pa for 10 s, each followed by 5 s in vacuum. Single Al(CH3)3 units are in equilibrium with larger molecules, which are taken to land as such units with no barrier.", "method": {"slab": "The slab was cut from the crystal at rev-vdW-DF2's lattice (a = 2.993 Å), and is 8.8 Å thick, with its lowest 57% of atoms held and Al outermost. In rev-vdW-DF2 it had the lowest surface energy of 8 endings of 5 low-index faces that aren't polar, each in its smallest cell, at chemical potentials midway between those of the film's equilibria with its two neighbouring solids.", "dft": "Plane-wave PAW DFT in our DFT code. Each adsorbed fragment and each step was calculated alone on a slab about 11 to 14 Å wide. Learned potentials proposed poses and paths, and rev-vdW-DF2 gave the structures and the adsorbates' harmonic vibrations. r²SCAN+rVV10, optB88-vdW and RPBE are single points on those. optB88-vdW is close kin to rev-vdW-DF2, so their agreement shows little. RPBE has no dispersion, and can leave a molecule unbound on those structures, which acts as a false barrier to its landing, so its kinetics means little for bulky precursors.", "network": "The steps were listed by rule: the loss of each ligand, the scissions of small fragments, chosen transfers of H and of ligands, and the ways to volatile products. A step outside that list may be faster. A metal complex or silane that any of our cycles doses is taken only in the pose in which it lands, even where a step makes it on the face. Some have a form that is lower by 0.2 to about 2 eV, so such a step can be far too slow. A larger ligand breaks down only by the one or two routes that a rough search with the learned potential PET-MAD found easiest, and takes H in one order. That choice matters: for one Ru precursor, adding other cycles' carbon fragments cut the growth 7 to 600 times, and the precursor's own deposition thousands of times. The co-reactant by itself runs on all this cycle's steps, which depend on the precursor's ligands, so its own deposit, and whether growth counts as self-limited, can differ greatly between cycles on one face.", "rates": "Harmonic transition-state theory, on the adsorbates' own modes less a saddle's lowest, with those under 50 cm⁻¹ raised to that, and ideal gases with their full entropy. There's no tunnelling, and equivalent paths count once. Diffusion and a molecule's landing in its adsorbed state are assumed to have no barrier. An atom joins or leaves a solid, with no barrier, as a bare adatom. On a flat face a lone one usually lies well above the solid, so the last ligand may leave more easily at a real step or island. A metal atom can also do so with one of the face's O, as at a kink, and in a further run with one halogen. Either can give etching, which may or may not be real. Where DFT's layers of a compound film's own elements, or of Al or Zn, gather into islands, atoms also pass straight between those and the solids, which can speed etching as well as growth, though a step's values are a lone adatom's. Other atoms first have to leave theirs.", "simulation": "Our own mean-field rate equations, with 15 sites a nm² and nothing fitted to measurements, ran from the clean face for up to 100 cycles. Residues can go on building up for thousands, so even a growth that isn't marked as still changing may later fall, or stop. By-products never return, one with a metal, Si or B but no C or H leaves no faster than its vapour pressure in that functional allows (where it isn't also a reactant, and the calculated solids and 100 Pa of O2 can make it up; RPBE's is often many powers of ten above the others', and can give false etching), and the face keeps its structure. In a cycle, residues stay on top and block the face, and a solid that their chemical potentials favour is only noted. The precursor was also run by itself, on the steps that all its cycles on this face share, and once more with its metal's carbides, nitrides, oxides and phosphides free to grow and one atomic layer of the film within reach. Any carbon of its own can also become graphite, with no barrier, in a third such run, and in no other. In those three its own O, and its N except on a nitride, are crowded as its other fragments are. No other solid has a surface of its own, so the model can miss the growth of an oxide that ends a real window. The cycles ended sooner only where they repeated exactly, or were very slow to integrate. Any others are marked as still changing if their deposit varied by over 5% plus 0.005 atoms a nm² in the last 30, unless they swing. A swing's mean can depend on the time steps. The metal and each calculated compound of the film's two elements can grow, with no barrier to nucleation or to mixing, though a bare metal atom reaches a compound only through its pure solid, and one atomic layer of the earlier film can react in each cycle, or in the whole of a reactant's run by itself. Many windows rest on that depth. Bare foreign adatoms that are under 1e-20 a site name no solid, unless the face also holds islands of them, or bare carbon chains.", "crowding": "A fragment's binding weakens as in DFT's layers of it, or of one with the same two or more atoms other than H, and steeply beyond the densest, which a small cell can make too sharp for a large ligand. Any other, and NH3, is raised by the layer's spreading pressure times its van der Waals footprint, and if it's volatile by at most its binding. Any attraction in DFT's layers is left out, unless single atoms gather into islands. A gas with a calculated vapour pressure counts as volatile above 1e-4 Pa, a sharp switch that can itself start or stop the growth. Only this cycle's own layers lend their curves, so another cycle on this face may crowd the same fragment differently. A molecule that may lie on top of the layer takes almost no room, so one that evaporates slowly can pile up past a layer. A metal complex's saddle is raised as its reactants are, and any other by the mean of its two sides. There are no hydrogen bonds between unlike species, so NH3 and H2O are hindered too much. In 5678 of our rev-vdW-DF2 calculations of a fragment or a saddle in a layer of another, made after this rule was chosen, the mean rise was 0.52 eV, and 0.80 eV by this rule, whose mean error was 0.50 eV (77% of the rises' mean size). 40% of those layers were of O, CO, Cl or F, and 75% on pure metals. A full layer can jam, since a step's products need their whole size in it, which can give a false lack of growth. Growth can be very sensitive to those sizes: making one residue 7% smaller cut one cycle's a hundredfold, and giving fragments that differ only in H their own sizes, in place of one, moved some onsets by over 200 K, in several functionals alike. The model also assumes that H crowds only H, that bare metal atoms crowd only each other, that a co-reactant's own O, N, halogen, Si, B, Al or Zn species crowd only each other (but for O beside a halide or oxide precursor), and that all the rest crowd each other. In DFT's layers those groups do crowd each other. The assumption stands in for a real layer's defects and for reactions on top of it, so the groups' amounts can add up to more than a real face holds. One further run has a single group. Where a layer was calculated in two cells, and its lone fragment binds more strongly in the wider one than in the narrower, that gain is left out, as is any smaller repulsion."}, "checks_against_measurements": ["This model missed our pass mark against published processes (70% of each outcome right, and temperatures within 50 K, better than guessing their median and 75% in order). So did an earlier version, whose cases guided its changes. It ran at its own doses, on flat faces, and is fitted to no case, but wasn't built blind to any. Growth counted, self-limited or not, at any temperature that the paper tried, unless one foreign solid stayed favoured. The figures are rev-vdW-DF2's. Its new cases are too few for a pass. Of 6 processes that grew the metal, it grew it in 3, but all of those are just old cases with one more dose. In 6 that grew an oxide or a nitride, it grew no metal, but nothing else either. For 7 precursors, its temperatures of decomposition were a mean 219 K from the published ones (42% of the absolute temperature; +162 K with its sign), or 120 K (23%; +40 K) if their carbon can become graphite, against 85 K for guessing their median. Many of the published ones are only upper bounds, and one is disputed. On the old cases, which are no test of the changes, it grew the metal in 19 of the 24 that did (RPBE in 4, and rev-vdW-DF2 in 2 if every adsorbate crowds every other), and wrongly in 3 of the 11 that didn't. It was off by 78 K (16%; +58 K) in 18 lowest reported temperatures of growth, against 47 K for guessing, and by 267 K (50%; +255 K) in 8 of decomposition, or 126 K (24%; +37 K) with graphite, against 86 K. Temperatures outside 50 to 650 °C count as those ends, and without graphite 9 of the 15 precursors didn't decompose below 650 °C. Most of the processes that grew the metal burn the ligands of Ru, Rh or Ir, and none confirms the model's growth from a chloride, or of a silicide or an aluminide.", "Against the tabulated enthalpies of 26 whole reactions of 12 precursors (halides, carbonyls and RuO₄), for each molecule of precursor, the mean absolute error was 1.57 eV (47% of the mean size) in rev-vdW-DF2, 1.59 (47%) in r²SCAN+rVV10, 1.94 (57%) in optB88-vdW and 1.76 (52%) in RPBE. Every one was too far uphill in every method, so the methods' spread doesn't show this error. VASP repeated three of them in all but RPBE, and was a further 0.05 to 0.36 eV uphill (2% to 13% of the error). In rev-vdW-DF2, 93 differences between them of over 0.3 eV (5.1 on average) were 15% off, and 95% had the right sign. So rev-vdW-DF2 missed our pass mark (0.5 eV and 15%). For 3 that burn two precursors' ligands, the mean absolute error was 5.53 eV (8.9% of the mean size) in rev-vdW-DF2, 4.46 (7.1%) in r²SCAN+rVV10, 5.67 (9.1%) in optB88-vdW and 4.88 (7.8%) in RPBE. So rev-vdW-DF2 missed our pass mark (the same).", "Against 15 barriers of small molecules on Ru, Rh, Ir and NiAl, derived from measurements (three are those of functionals that match molecular beams, one of them RPBE), the mean absolute error was 0.41 eV (46% of the mean size) in rev-vdW-DF2, 0.50 (55%) in r²SCAN+rVV10, 0.35 (39%) in optB88-vdW and 0.16 (18%) in RPBE. On average rev-vdW-DF2 put the 7 from the gas 0.56 eV (77%) too low, the 5 splittings on the surface 0.29 eV (31%) too low and the 3 recombinations 0.28 eV (22%) too high. In rev-vdW-DF2, 29 differences between them of over 0.2 eV (0.87 on average) were 58% off, and 86% had the right sign. So rev-vdW-DF2 missed our pass mark (0.2 eV and 25%, with differences under 50% off and 85% right in sign). RPBE met it. Trends between faces are barely tested. No measured case had a halogen, a precursor or a large ligand, or was on Mo or a silicide.", "Against 9 binding energies of H, O and small molecules on Ru, Rh and Ir, derived from measurements, the mean absolute error was 0.33 eV (29% of the mean size) in rev-vdW-DF2, 0.49 (43%) in r²SCAN+rVV10, 0.33 (29%) in optB88-vdW and 0.29 (25%) in RPBE. In rev-vdW-DF2, all of them were too strong. RPBE's error is mostly that of NH₃ and two alkanes, which it binds too weakly or not at all. In rev-vdW-DF2, 7 differences between them of over 0.2 eV (0.61 on average) were 25% off, and 100% had the right sign. So rev-vdW-DF2 missed our pass mark (0.2 eV and 25%, with differences under 50% off and 85% right in sign). Trends between faces are barely tested. No measured case had a halogen, a precursor or a large ligand, or was on Mo or a compound."], "this_network": {"fragments": 74, "steps": {"with a saddle": 103, "with no saddle on their lowest proposed path": 1, "with an estimated top": 1}, "layers": 14}, "how_steps_are_given": "Each functional's list is the reaction energy and the barrier (electronic, in eV), and log10 of the rate constant per second at 200, 300 and 400 °C. All are for the bare face, and count from reactants that lie apart, so crowding changes them. A rate is the constant times each reactant's coverage, and a landing's is for one site at its dose's pressure. The bonds and the prefactor are rev-vdW-DF2's, and the prefactor goes with the electronic barrier at 300 °C. The lists of fastest steps rank only scissions, chosen transfers and desorption, and not additions or most other reverse steps, which may be faster.", "cycle": {"simulation": "rev-vdW-DF2's at 400 °C", "outcome": "growth, off the film's composition, with solid C favoured; the co-reactant by itself, from the clean face, goes on depositing its own metal", "its last cycle's balance for each Ru atom, to two figures, without traces but with side reactions, which an endless supply of gas can make huge": "Ru(dmbd)(CO)3(g) + 14 Al(CH3)3(g) + 0.06 H2(g) → 0.086 Ru4Al13(s) + 0.64 RuAl6(s) + 7.4 Al(s) + 2.1 AlH(CH3)2(g) + 0.99 dmbd(g) + 0.35 CH3CCH(g) + 0.057 C2H2(g) + 3 CO(g) + 38 CH3(g)", "route": "One closed route along that cycle's net flows, for one unit of RuAl6. Others run beside it, so its net reaction needn't be the balance. By rev-vdW-DF2's free energies, about 1e-2 Pa of each by-product would stop it, and the model lets none build up. On balance this route takes up no H2.", "net": {"reaction": "Ru(dmbd)(CO)3(g) + 6 Al(CH3)3(g) → RuAl6(s) + dmbd(g) + 3 CO(g) + 18 CH3(g)", "electronic energy, and free energy at 200, 300 and 400 °C with each gas at 1 bar, in eV": {"rev-vdW-DF2": [32.86, 21.63, 19.64, 17.68], "r²SCAN+rVV10": [29.85, 18.62, 16.63, 14.67], "optB88-vdW": [32.91, 21.68, 19.7, 17.73], "RPBE": [30.32, 19.09, 17.1, 15.14]}, "agreement": "The functionals agree on the sign at 300 °C, where they differ by up to 3.07 eV, or 17% of its mean size.", "by_other_methods": {"about": "Enthalpy at 298 K, partly from measurement. The gases and the solid's free atoms are in each method, in Gaussians, with rev-vdW-DF2's vibrations. The atoms condense by their elements' measured enthalpies of sublimation (CRC Handbook, 2000), and a compound forms from its elements in rev-vdW-DF2. It has no spin–orbit coupling, whose lowering of a heavy atom would put deposition further downhill. No rate or simulation uses it. Against the tabulated enthalpies of 12 reductions of gaseous halides and oxides by H₂, the mean absolute error was 0.46 eV (20% of the mean size) in ωB97M-V, 0.55 (23%) in ωB97M(2) and 0.35 (15%) in CCSD(T). So ωB97M-V missed our pass mark (0.5 eV and 15%). On the 26 reactions by which the slabs' methods were checked, the mean absolute error was 0.72 eV (21% of the mean size) in ωB97M-V, 0.85 (25%) in ωB97M(2) and 0.32 (9.4%) in CCSD(T). On the 3 that burn ligands, the mean absolute error was 1.68 eV (2.7% of the mean size) in ωB97M-V, 1.68 (2.7%) in ωB97M(2) and 0.32 (2.1%) in CCSD(T) (on the 1 that gave a value). No scored case had Rh or Ir.", "enthalpy_at_25_°C_eV": {"CCSD(T)": 30.07, "ωB97M-V": 31.05, "ωB97M(2)": 31.85}}}, "doses": [{"dose": "Ru(dmbd)(CO)3", "sum": "Ru(dmbd)(CO)3(g) → Ru(CO)2* + dmbd(g) + CO(g)", "steps": [{"step": "Ru(dmbd)(CO)3(g) → Ru(dmbd)(CO)3*", "rev-vdW-DF2": [-1.4, 0.0, 3.7, 3.7, 3.6], "r²SCAN+rVV10": [-1.39, 0.0, 3.7, 3.7, 3.6], "optB88-vdW": [-1.59, 0.0, 3.7, 3.7, 3.6], "RPBE": [0.14, 0.14, -3.8, -3.5, -3.2]}, {"step": "Ru(dmbd)(CO)3* → Ru(CO)3* + dmbd*", "note": "Its top is the highest of several saddles.", "rev-vdW-DF2": [-2.62, 6.9, 7.9, 8.5], "r²SCAN+rVV10": [-2.54, 0.56, 6.5, 7.5, 8.3], "optB88-vdW": [-2.57, 6.9, 7.8, 8.5], "RPBE": [-2.78, 0.41, 8.1, 8.9, 9.4], "bonds_at_the_saddle": "Ru–C 2.21 Å", "log10_prefactor": 12.5}, {"step": "dmbd* → dmbd(g)", "rev-vdW-DF2": [2.01, 2.01, -3.0, 0.6, 3.2], "r²SCAN+rVV10": [1.93, 1.93, -2.3, 1.3, 3.7], "optB88-vdW": [2.09, 2.09, -3.9, -0.1, 2.6], "RPBE": [0.9, 0.9, 8.8, 10.4, 11.5], "log10_prefactor": 18.3}, {"step": "Ru(CO)3* → Ru(CO)2* + CO*", "rev-vdW-DF2": [0.96, 1.55, -3.7, -0.9, 1.1], "r²SCAN+rVV10": [1.18, 1.76, -6.0, -2.8, -0.6], "optB88-vdW": [0.87, 1.52, -3.4, -0.7, 1.2], "RPBE": [0.83, 1.77, -6.1, -2.9, -0.6], "bonds_at_the_saddle": "Ru–C 3.48 Å", "log10_prefactor": 12.7}, {"step": "CO* → CO(g)", "rev-vdW-DF2": [0.86, 0.86, 6.8, 8.2, 9.2], "r²SCAN+rVV10": [0.86, 0.86, 6.7, 8.2, 9.1], "optB88-vdW": [0.88, 0.88, 6.6, 8.0, 9.0], "RPBE": [0.59, 0.59, 9.6, 10.5, 11.1], "log10_prefactor": 15.7}]}, {"dose": "Al(CH3)3", "sum": "6 Al(CH3)3(g) + Ru(CO)2* → RuAl6(s) + 2 CO(g) + 18 CH3(g)", "steps": [{"step": "Al(CH3)3(g) → Al(CH3)3*", "times": "6", "rev-vdW-DF2": [-1.49, 0.0, 5.0, 4.9, 4.9], "r²SCAN+rVV10": [-1.71, 0.0, 5.0, 4.9, 4.9], "optB88-vdW": [-1.47, 0.0, 5.0, 4.9, 4.9], "RPBE": [-0.55, 0.0, 4.2, 3.4, 2.9]}, {"step": "Al(CH3)3* → Al(CH3)2* + CH3*", "times": "6", "rev-vdW-DF2": [0.43, 0.95, 3.7, 5.4, 6.6], "r²SCAN+rVV10": [0.63, 1.13, 1.8, 3.8, 5.3], "optB88-vdW": [0.37, 0.91, 4.1, 5.8, 6.9], "RPBE": [0.24, 0.85, 4.7, 6.3, 7.3], "bonds_at_the_saddle": "Al–C 3.68 Å", "log10_prefactor": 13.7}, {"step": "Ru(CO)2* → Ru(CO)* + CO*", "rev-vdW-DF2": [1.45, 2.0, -8.7, -5.1, -2.5], "r²SCAN+rVV10": [1.65, 2.22, -11.1, -7.0, -4.2], "optB88-vdW": [1.36, 1.98, -8.6, -5.0, -2.4], "RPBE": [1.35, 2.21, -11.0, -7.0, -4.1], "bonds_at_the_saddle": "Ru–C 3.40 Å", "log10_prefactor": 12.5}, {"step": "Al(CH3)2* → Al(CH3)* + CH3*", "times": "6", "rev-vdW-DF2": [0.34, 0.6, 6.4, 7.4, 8.2], "r²SCAN+rVV10": [0.66, 0.93, 2.8, 4.5, 5.7], "optB88-vdW": [0.33, 0.55, 6.9, 7.9, 8.6], "RPBE": [0.27, 0.68, 5.5, 6.7, 7.6], "bonds_at_the_saddle": "Al–C 3.56 Å", "log10_prefactor": 12.7}, {"step": "Ru(CO)* → Ru* + CO*", "rev-vdW-DF2": [1.42, 1.91, -8.1, -4.6, -2.2], "r²SCAN+rVV10": [1.49, 1.99, -9.0, -5.4, -2.8], "optB88-vdW": [1.35, 1.91, -8.1, -4.6, -2.2], "RPBE": [1.37, 2.17, -10.9, -7.0, -4.2], "bonds_at_the_saddle": "Ru–C 3.42 Å", "log10_prefactor": 12.2}, {"step": "Al(CH3)* → Al* + CH3*", "times": "6", "rev-vdW-DF2": [-0.21, 0.18, 10.7, 11.0, 11.3], "r²SCAN+rVV10": [-0.04, 0.4, 8.4, 9.1, 9.6], "optB88-vdW": [-0.28, 0.11, 11.5, 11.7, 11.8], "RPBE": [-0.32, 0.21, 10.4, 10.8, 11.1], "bonds_at_the_saddle": "Al–C 2.97 Å", "log10_prefactor": 12.7}, {"step": "CO* → CO(g)", "times": "2", "values": "as above"}, {"step": "CH3* → CH3(g)", "times": "18", "rev-vdW-DF2": [2.35, 2.35, -8.4, -4.3, -1.4], "r²SCAN+rVV10": [2.12, 2.12, -5.9, -2.2, 0.3], "optB88-vdW": [2.38, 2.38, -8.7, -4.5, -1.6], "RPBE": [2.03, 2.03, -5.0, -1.5, 1.0], "log10_prefactor": 16.4}, {"step": "Ru* → Ru(s)", "reaction_energy_eV": {"rev-vdW-DF2": -1.54, "r²SCAN+rVV10": -1.83, "optB88-vdW": -1.37, "RPBE": -1.11}}, {"step": "4/13 Ru(s) + Al* → 1/13 Ru4Al13(s)", "times": "13/4", "reaction_energy_eV": {"rev-vdW-DF2": -1.43, "r²SCAN+rVV10": -1.78, "optB88-vdW": -1.38, "RPBE": -1.39}}, {"step": "1/11 Ru4Al13(s) + Al* → 4/11 RuAl6(s)", "times": "11/4", "reaction_energy_eV": {"rev-vdW-DF2": -0.8, "r²SCAN+rVV10": -1.06, "optB88-vdW": -0.71, "RPBE": -0.76}}]}]}, "competing_reactions": {"fastest_steps_of_each_reactant_and_ligand": {"Ru(dmbd)(CO)3*": [{"step": "Ru(dmbd)(CO)3* → Ru(CO)3* + dmbd*", "values": "as above"}, {"step": "Ru(dmbd)(CO)3* → Ru(dmbd)(CO)3(g)", "rev-vdW-DF2": [1.4, 1.4, 4.1, 6.7, 8.5], "r²SCAN+rVV10": [1.39, 1.39, 4.2, 6.8, 8.5], "optB88-vdW": [1.59, 1.59, 2.1, 5.0, 7.0], "RPBE": [-0.14, 0.0, 13.0, 13.1, 13.1], "log10_prefactor": 19.0}, {"step": "Ru(dmbd)(CO)3* → Ru(CH3C(CH2)C(CH2)CH2)(CO)3* + H*", "note": "Its top is the highest of several saddles.", "rev-vdW-DF2": [-0.94, 0.89, 3.9, 5.4, 6.4], "r²SCAN+rVV10": [-0.75, 0.91, 3.7, 5.2, 6.2], "optB88-vdW": [-0.93, 0.95, 3.4, 4.9, 6.0], "RPBE": [-0.72, 1.11, 1.7, 3.5, 4.8], "bonds_at_the_saddle": "C–H 1.54 Å", "log10_prefactor": 13.2}], "Al(CH3)3*": [{"step": "Al(CH3)3* → Al(CH3)3(g)", "rev-vdW-DF2": [1.49, 1.49, 3.7, 6.3, 8.1], "r²SCAN+rVV10": [1.71, 1.71, 1.4, 4.4, 6.5], "optB88-vdW": [1.47, 1.47, 3.9, 6.5, 8.2], "RPBE": [0.55, 0.55, 13.0, 13.1, 13.1], "log10_prefactor": 19.4}, {"step": "Al(CH3)3* → Al(CH3)2* + CH3*", "values": "as above"}], "H2*": [{"step": "H2* → H2(g)", "rev-vdW-DF2": [0.05, 0.05, 11.7, 11.7, 11.6], "r²SCAN+rVV10": [0.04, 0.04, 11.8, 11.7, 11.6], "optB88-vdW": [0.06, 0.06, 11.6, 11.6, 11.5], "RPBE": [-0.01, 0.0, 12.3, 12.1, 12.0], "log10_prefactor": 12.1}, {"step": "H2* → 2 H*", "rev-vdW-DF2": [-0.34, 0.86, 1.5, 2.9, 3.9], "r²SCAN+rVV10": [-0.15, 0.84, 1.6, 3.0, 4.0], "optB88-vdW": [-0.44, 0.91, 0.9, 2.4, 3.4], "RPBE": [-0.33, 0.98, 0.2, 1.8, 3.0], "bonds_at_the_saddle": "H–H 1.11 Å", "log10_prefactor": 10.4}], "dmbd*": [{"step": "dmbd* → CH3C(CH2)C(CH2)CH2* + H*", "rev-vdW-DF2": [0.31, 1.35, -0.1, 2.1, 3.7], "r²SCAN+rVV10": [1.42, -0.8, 1.5, 3.2], "optB88-vdW": [0.23, 1.42, -0.8, 1.5, 3.2], "RPBE": [0.35, 1.53, -2.0, 0.5, 2.3], "bonds_at_the_saddle": "C–H 1.63 Å", "log10_prefactor": 14.0}, {"step": "dmbd* → dmbd(g)", "values": "as above"}], "CO*": [{"step": "CO* → CO(g)", "values": "as above"}, {"step": "CO* → C* + O*", "rev-vdW-DF2": [-0.47, 0.68, 4.5, 5.7, 6.5], "r²SCAN+rVV10": [-0.29, 0.87, 2.5, 4.0, 5.1], "optB88-vdW": [-0.59, 0.61, 5.3, 6.3, 7.0], "RPBE": [-0.27, 1.0, 1.1, 2.9, 4.1], "bonds_at_the_saddle": "C–O 2.13 Å", "log10_prefactor": 11.7}], "CH3*": [{"step": "CH3* → CH2* + H*", "rev-vdW-DF2": [0.78, 1.94, -7.1, -3.8, -1.4], "r²SCAN+rVV10": [1.02, 2.0, -7.7, -4.3, -1.8], "optB88-vdW": [0.7, 2.04, -8.2, -4.7, -2.2], "RPBE": [0.83, 2.09, -8.7, -5.1, -2.5], "bonds_at_the_saddle": "C–H 1.45 Å", "log10_prefactor": 13.3}, {"step": "CH3* → CH3(g)", "values": "as above"}]}, "the_precursor_alone": {"about": "One dose and purge of the precursor on the clean face at 400 °C, in rev-vdW-DF2's simulation.", "gases_given_off_less_taken_up_per_nm2": {"CO(g)": 3.0, "dmbd(g)": 2.4, "H2(g)": 0.6, "CH2CCH2(g)": 0.079, "C2H2(g)": 0.02, "CH3(g)": 0.012}, "left_on_each_nm2": {"CH2C(CH2)C(CH2)CH2*": 0.45, "Ru(CO)*": 0.059, "CHCC*": 0.057}, "one_of_its_routes": "Ru(dmbd)(CO)3(g) → Ru(CO)2* + dmbd(g) + CO(g)", "steps": [{"step": "Ru(dmbd)(CO)3(g) → Ru(dmbd)(CO)3*", "values": "as above"}, {"step": "Ru(dmbd)(CO)3* → Ru(CO)3* + dmbd*", "values": "as above"}, {"step": "dmbd* → dmbd(g)", "values": "as above"}, {"step": "Ru(CO)3* → Ru(CO)2* + CO*", "values": "as above"}, {"step": "CO* → CO(g)", "values": "as above"}]}, "by_thermodynamics": {"about": "Each reactant's most favourable overall reaction by itself or with the film, whatever its rate, among the calculated solids and this network's gases, by rev-vdW-DF2's free energy at 300 °C.", "Ru(dmbd)(CO)3": {"reaction": "2 RuAl(s) + Ru(dmbd)(CO)3(g) → Al2O3(s) + 3 Ru(s) + 13/2 C(s) + 5/2 CH4(g)", "electronic energy, and free energy at 200, 300 and 400 °C with each gas at 1 bar, in eV": {"rev-vdW-DF2": [-11.06, -11.17, -11.17, -11.16], "r²SCAN+rVV10": [-11.71, -11.82, -11.82, -11.81], "optB88-vdW": [-11.53, -11.64, -11.64, -11.63], "RPBE": [-8.08, -8.19, -8.19, -8.18]}, "agreement": "The functionals agree on the sign at 300 °C, where they differ by up to 3.63 eV, or 34% of its mean size."}, "Al(CH3)3": {"reaction": "2 RuAl(s) + Al(CH3)3(g) → Ru2Al3(s) + 3/4 C(s) + 9/4 CH4(g)", "electronic energy, and free energy at 200, 300 and 400 °C with each gas at 1 bar, in eV": {"rev-vdW-DF2": [-2.11, -2.4, -2.47, -2.52], "r²SCAN+rVV10": [-2.29, -2.58, -2.64, -2.7], "optB88-vdW": [-1.95, -2.24, -2.3, -2.36], "RPBE": [-1.98, -2.27, -2.34, -2.4]}, "agreement": "The functionals agree on the sign at 300 °C, where they differ by up to 0.34 eV, or 14% of its mean size."}, "H2": "none"}, "decomposition_in_the_gas": {"method": "Single points in Gaussian bases in our DFT code, on PBE0-D3(BJ) structures, for the single steps that a search with the learned potential OrbMol-v2 found likeliest. Saddles have transition-state theory's rates, and bonds that break without one a ceiling, from rejoining at every collision. The rates are for 10 Pa of the vapour in 100 Pa of N2, and are forward ones alone, so less is lost where the products rejoin. Surfaces, chains and routes of several steps aren't counted, and can be far faster. Against 5 measured rates of silanes' and aluminium alkyls' eliminations at high pressure, the rates were off by a mean factor of 18.1 in ωB97M-V, 19.8 in PBE0-D3(BJ) and 86.0 in r²SCAN-D4. As free-energy barriers, in ωB97M-V, 8 differences between them of over 0.2 eV (0.68 on average) were 29% off, and 100% had the right sign. So ωB97M-V missed our pass mark (tenfold, with differences under 50% off and 85% right in sign). No transition metal's rate was checked, nor the slowing at low pressure. These rates aren't in the simulation.", "Ru(dmbd)(CO)3": {"fastest_at_400_°C": "Ru(dmbd)(CO)3 → Ru(dmbd)(CO)2 + CO", "log10 of a ceiling on the calculated channels' forward rate per second at 200, 300 and 400 °C": {"ωB97M-V": [0.7, 3.8, 5.8], "PBE0-D3(BJ)": [-1.4, 2.1, 4.5], "r²SCAN-D4": [-1.9, 1.7, 4.2], "ωB97M(2)": [-1.0, 2.4, 4.8], "CCSD(T)": [0.2, 3.4, 5.5]}}, "Al(CH3)3": {"fastest_at_400_°C": "Al(CH3)3 → Al(CH3)2 + CH3", "log10 of a ceiling on the calculated channels' forward rate per second at 200, 300 and 400 °C": {"ωB97M-V": [-21.6, -14.8, -9.9], "PBE0-D3(BJ)": [-18.9, -12.6, -8.1], "r²SCAN-D4": [-17.6, -11.4, -7.1], "ωB97M(2)": [-21.1, -14.3, -9.6], "CCSD(T)": [-20.3, -13.7, -9.0]}}, "H2": {"fastest_at_400_°C": "H2 → 2 H", "log10 of a ceiling on the calculated channels' forward rate per second at 200, 300 and 400 °C": {"ωB97M-V": [-39.8, -31.6, -25.8], "PBE0-D3(BJ)": [-38.0, -30.1, -24.5], "r²SCAN-D4": [-39.4, -31.3, -25.6], "ωB97M(2)": [-39.8, -31.6, -25.8], "CCSD(T)": [-40.2, -31.9, -26.1]}}}}, "simulated_growth": {"about": "Simulated every 25 °C. Growth is the metal's atoms a nm² in the last cycle, and counts from 0.15. It's unlimited, as in chemical vapour deposition, if it's over 30 or if a dose of the precursor by itself still deposits over a quarter as much after 200 to 1,900 s of it, on the shared steps, which lack any traps or routes that this cycle's add. That deposit may then still be changing, by tenfold or more. What one reactant deposits otherwise is named at about that share, and etching is a net loss of the metal. Such rates assume an endless supply of gas. Self-limited growth needn't be saturated, since the cycle may clear the residues that stop a reactant by itself. A window is where growth is self-limited, the metal's share of the deposit is within 9 at.% of the film's, the precursor doesn't go on depositing with its residues, and no foreign solid is named. One is named only if it's favoured at the end of every dose (in unlimited growth, of the precursor's), among the elements and the incomplete set of compounds, nearly all binary, that were calculated. The face also has to hold over one atom a nm² of each of its foreign elements, even if only in whole ligands, so a solid may be favoured within a window too. Of several, the one that gains most for each of its atoms is named, though another may be more stable. All four functionals put every checked deposition from a halide, a carbonyl or RuO4 too far uphill, by about half of its enthalpy's mean size, so a lack of growth, or etching, may be false even where they agree.", "doubt": "Any metal from the precursor by itself grows at this compound face's rates, though it would soon cover the face, so such growth may be false. The precursor's carbon has no sink in the model's main runs, so any that stays shuts the face, and limits the growth by assumption. A lack of deposition by the precursor alone, or a window's upper end, is therefore no sign that it's stable. In the other limit, if its carbon can also become graphite with no barrier, which may be too easy, the precursor alone first goes on depositing at 425 °C in rev-vdW-DF2. Only bare C atoms and chains become graphite, so any other fragments can jam the face, and delay that by over 100 K.", "rev-vdW-DF2": {"outcomes": {"50 to 225 °C": "no growth of RuAl, with solid C favoured", "250 to 325 °C": "no growth of RuAl, with solid Al2O3 favoured", "350 °C": "no growth of RuAl, with solid Al2O3 favoured; the co-reactant by itself, from the clean face, goes on depositing its own metal", "375 °C": "the cycles deposit an excess of the co-reactant's metal, with solid C favoured; the co-reactant by itself, from the clean face, goes on depositing its own metal", "400 to 425 °C": "growth, off the film's composition, with solid C favoured; the co-reactant by itself, from the clean face, goes on depositing its own metal", "450 to 650 °C": "unlimited growth, off the film's composition, with solid C favoured; the co-reactant by itself, from the clean face, goes on depositing its own metal"}, "°C": [100, 150, 200, 250, 300, 350, 400], "Ru in a cycle": [0, 0, 0, 0, 0, 0.018, 0.28], "Al in a cycle": [0, 0, 0.015, 0, 0.035, 0.36, 3.5], "Ru from the precursor alone, with no sink for its carbon": [0, 0, 0, 0, 0, 0, 0.056], "Ru from the precursor alone, if its residues can form solids, and its carbon graphite, with no barrier": [0, 0, 0, 0, 0, 0, 0.056], "atoms from Al(CH3)3 alone, in one dose after a long exposure of the clean face": [0, 0, 0.0089, 0, 0.022, 0.19, 2.2], "still_changing_in_the_last_cycle": "300 °C", "C left in broken ligands by its first dose": [0.0071], "at_350_°C_where_the_cycles_give_no_growth": {"left_on_each_nm2": {"Al*": 8.3}, "most_limiting_step": "Ru(CO)2* → Ru(CO)* + CO*, in the dose and purge of Al(CH3)3. Its barrier on the bare face is 2.00 eV. Made ten times faster both ways, it raises the growth a few cycles later from 0.018 to 0.037, the most of 18 tried that pile up no residue. Over the last 20 of 200 more cycles the mean growth is 0.065 with that haste, and 0.02 without."}}, "r²SCAN+rVV10": {"°C": [100, 150, 200, 250, 300, 350, 400], "Ru in a cycle": [0, 0, 0, 0, 0, 0, 0.0089], "Al in a cycle": [0, 0, 0], "Ru from the precursor alone, with no sink for its carbon": [0, 0, 0, 0, 0, 0, 0], "Ru from the precursor alone, if its residues can form solids, and its carbon graphite, with no barrier": [0, 0, 0, 0, 0, 0, 0], "atoms from Al(CH3)3 alone, in one dose after a long exposure of the clean face": [0, 0, 0.0057, 0.041, 0.78, 8.6], "still_changing_in_the_last_cycle": "250 to 275 °C", "C left in broken ligands by its first dose": [0.0068, 0.019], "at_300_°C_where_the_cycles_give_no_growth": {"left_on_each_nm2": {"Al*": 5.9, "Ru(CO)2*": 3.6}, "most_limiting_step": "Ru(CO)* → Ru* + CO*, in the dose and purge of H2. Its barrier on the bare face is 1.99 eV. Made ten times faster both ways, it raises the growth a few cycles later from 4.1e-07 to 3.5e-06, the most of 57 tried that pile up no residue. Over the last 20 of 200 more cycles the mean growth is 6.2e-06 with that haste, and 7.5e-07 without. It makes a bare adatom, which real growth may not need."}}, "optB88-vdW": {"outcomes": {"50 to 225 °C": "no growth of RuAl, with solid C favoured", "250 to 325 °C": "no growth of RuAl, with solid Al2O3 favoured", "350 to 375 °C": "no growth of RuAl, with solid Al2O3 favoured; the co-reactant by itself, from the clean face, goes on depositing its own metal", "400 °C": "growth, off the film's composition, with solid Al2O3 favoured; the co-reactant by itself, from the clean face, goes on depositing its own metal", "425 °C": "growth, off the film's composition, with solid C favoured; the co-reactant by itself, from the clean face, goes on depositing its own metal", "450 °C": "unlimited growth, off the film's composition, with solid C favoured; the co-reactant by itself, from the clean face, goes on depositing its own metal", "475 °C": "unlimited growth, off the film's composition, with solid Al2O3 favoured; the co-reactant by itself, from the clean face, goes on depositing its own metal", "500 to 650 °C": "unlimited growth, off the film's composition, with solid C favoured; the co-reactant by itself, from the clean face, goes on depositing its own metal"}, "°C": [100, 150, 200, 250, 300, 350, 400], "Ru in a cycle": [0, 0, 0, 0, 0, 0.022, 0.34], "Al in a cycle": [0, 0, 0.011, 0, 0.031, 0.27], "Ru from the precursor alone, with no sink for its carbon": [0, 0, 0, 0, 0, 0, 0.067], "Ru from the precursor alone, if its residues can form solids, and its carbon graphite, with no barrier": [0, 0, 0, 0, 0, 0, 0.067], "atoms from Al(CH3)3 alone, in one dose after a long exposure of the clean face": [0, 0, 0.0087, 0, 0.0084, 0.26, 2.5], "still_changing_in_the_last_cycle": "225 and 300 to 325 °C", "C left in broken ligands by its first dose": [0, 0, 0.015], "at_375_°C_where_the_cycles_give_no_growth": {"left_on_each_nm2": {"Al*": 9.2, "Ru(CO)2*": 2.5}, "most_limiting_step": "Ru(CO)2* → Ru(CO)* + CO*, in the dose and purge of Al(CH3)3. Its barrier on the bare face is 1.98 eV. Made ten times faster both ways, it raises the growth a few cycles later from 0.1 to 0.25, the most of 11 tried that pile up no residue. Over the last 20 of 200 more cycles the mean growth is 0.27 with that haste, and 0.1 without."}}, "RPBE": {"outcomes": {"50 to 125 °C": "no growth of RuAl", "150 to 250 °C": "no growth of RuAl, with solid C favoured", "275 to 375 °C": "no growth of RuAl", "400 to 600 °C": "no growth of RuAl; the co-reactant by itself, from the clean face, goes on depositing its own metal", "625 to 650 °C": "the cycles deposit an excess of the co-reactant's metal; the co-reactant by itself, from the clean face, goes on depositing its own metal"}, "°C": [100, 150, 200, 250, 300, 350, 400], "Ru in a cycle": [0, 0, 0, 0, 0, 0, 0], "Al in a cycle": [0, 0, 0, 0.025, 0.054, 0.089, 0.12], "Ru from the precursor alone, with no sink for its carbon": [0, 0, 0, 0, 0, 0, 0], "Ru from the precursor alone, if its residues can form solids, and its carbon graphite, with no barrier": [0, 0, 0, 0, 0, 0, 0], "atoms from Al(CH3)3 alone, in one dose after a long exposure of the clean face": [0, 0, 0, 0.021, 0.059, 0.11, 0.18], "still_changing_in_the_last_cycle": "325 to 475 °C", "C left in broken ligands by its first dose": [0, 0, 0, 0, 0, 0, 0], "at_400_°C_where_the_cycles_give_no_growth": {"most_limiting_step": "Ru(CO)* → Ru* + CO*, in the dose and purge of H2. Its barrier on the bare face is 2.17 eV. Made ten times faster both ways, it raises the growth a few cycles later from 1.1e-07 to 9.4e-07, the most of 44 tried that pile up no residue. Over the last 20 of 200 more cycles the mean growth is 1.7e-06 with that haste, and 5.9e-07 without. It makes a bare adatom, which real growth may not need."}}, "rev-vdW-DF2, if every adsorbate crowds every other": {"50 to 325 °C": "no growth of RuAl, with solid C favoured", "350 °C": "no growth of RuAl, with solid C favoured; the co-reactant by itself, from the clean face, goes on depositing its own metal", "375 °C": "the cycles deposit an excess of the co-reactant's metal, with solid C favoured; the co-reactant by itself, from the clean face, goes on depositing its own metal", "400 °C": "growth, off the film's composition, with solid C favoured; the co-reactant by itself, from the clean face, goes on depositing its own metal", "425 to 650 °C": "unlimited growth, off the film's composition, with solid C favoured; the co-reactant by itself, from the clean face, goes on depositing its own metal"}}, "one_simulated_cycle": {"about": "Cycle 65 of rev-vdW-DF2's simulation at 400 °C, on each nm². Only the largest amounts are given.", "doses": [{"dose": "Ru(dmbd)(CO)3", "gases_given_off_less_taken_up": {"CO(g)": 0.4, "Ru(dmbd)(CO)3(g)": -0.28, "dmbd(g)": 0.28, "H2(g)": 0.0058}, "left_after_its_purge": {"Al*": 8.5, "Ru(CO)2*": 2.8, "Ru(CO)*": 1.2}, "change_in_solids": {"Al(s)": -0.16}}, {"dose": "Al(CH3)3", "gases_given_off_less_taken_up": {"CH3(g)": 11, "Al(CH3)3(g)": -4.1, "AlH(CH3)2(g)": 0.6, "CO(g)": 0.23, "CH3CCH(g)": 0.098}, "left_after_its_purge": {"Al*": 8.5, "Ru(CO)2*": 2.6, "Ru(CO)*": 1.2}, "change_in_solids": {"Al(s)": 2.9, "RuAl6(s)": 0.09}}, {"dose": "H2", "gases_given_off_less_taken_up": {"CO(g)": 0.23, "H2(g)": -0.024, "C2H2(g)": 0.013}, "left_after_its_purge": {"Al*": 8.5, "Ru(CO)2*": 2.5, "Ru(CO)*": 1.2}, "change_in_solids": {"Al(s)": -0.61, "RuAl6(s)": 0.089}}]}, "simulated_window_up_to_400_°C": {"rev-vdW-DF2": "none", "r²SCAN+rVV10": "none", "optB88-vdW": "none", "RPBE": "none", "agreement": "No functional has one.", "rev-vdW-DF2, if every adsorbate crowds every other": "none"}}